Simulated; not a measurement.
{"formula": "Ni3Zn2Sn2", "space_group": "R3m", "property": "electric field gradients and quadrupole couplings", "method": {"name": "r²SCAN", "program": "our DFT code", "known_error": "In our tests on 74 crystals, 83 quadrupole couplings of various elements lay typically 10% from the measured ones, and within 25% four times in five, though small ones can be far off."}, "notes": ["The gradients are for atoms at rest. Vzz is the tensor's principal value of largest size. A coupling is the size of eQVzz/h, for the isotope's tabulated quadrupole moment Q (Stone, IAEA, INDC(NDS)-0833, 2021). A site's number counts its element's sites in the structure's order.", "Spin–orbit coupling is left out, which can move the gradients at and beside Sn. In our tests it moved some heavy elements' by next to nothing, and Bi's in Bi₂Se₃ by over half."], "caution": "Some of these results are doubtful; see the notes after them.", "structure": {"cell": {"a": 4.207, "c": 20.33}, "sites": [["Ni", "3a", 0, 0, 0], ["Ni", "3a", 0, 0, 0.2538], ["Ni", "3a", 0, 0, 0.5063], ["Zn", "3a", 0, 0, 0.1246], ["Zn", "3a", 0, 0, 0.6314], ["Sn", "3a", 0, 0, 0.382], ["Sn", "3a", 0, 0, 0.8731]], "relaxed_in": "r²SCAN", "starting_structure": "a calculated one from the Open Quantum Materials Database"}, "values": {"sites": {"Ni1": {"Vzz_1e21_V_per_m2": 0.49, "asymmetry": 0.0, "isotope": "61Ni", "quadrupole_coupling_size_MHz": 1.92, "highest_NQR_line_MHz": 0.96}, "Ni2": {"Vzz_1e21_V_per_m2": 1.75, "asymmetry": 0.0, "isotope": "61Ni", "quadrupole_coupling_size_MHz": 6.84, "highest_NQR_line_MHz": 3.42}, "Ni3": {"Vzz_1e21_V_per_m2": -1.21, "asymmetry": 0.0, "isotope": "61Ni", "quadrupole_coupling_size_MHz": 4.74, "highest_NQR_line_MHz": 2.37}, "Zn1": {"Vzz_1e21_V_per_m2": -3.22, "asymmetry": 0.0, "Vzz_axis": "along c (towards a neighbouring Ni)", "isotope": "67Zn", "quadrupole_coupling_size_MHz": 9.5, "highest_NQR_line_MHz": 2.85}, "Zn2": {"Vzz_1e21_V_per_m2": 3.53, "asymmetry": 0.0, "Vzz_axis": "along c (towards a neighbouring Ni)", "isotope": "67Zn", "quadrupole_coupling_size_MHz": 10.4, "highest_NQR_line_MHz": 3.13}, "Sn1": {"Vzz_1e21_V_per_m2": -10.1, "asymmetry": 0.0}, "Sn2": {"Vzz_1e21_V_per_m2": 9.06, "asymmetry": 0.0}}}, "ground_state": {"method": "r²SCAN", "program": "our DFT code", "energy_above_hull_meV_per_atom": 30, "magnetic_order": "none"}, "notes_on_the_results": {"notes": ["The gradient at Ni1, Ni2 and Ni3 is less sure than the known error says. In our repeats of gradients over 0.3 × 10²¹ V/m² that passed our other checks, our DFT code's and VASP's sizes differed by over a quarter at 17 of 48 sites of Ni and 12 of 44 of Ir, against 4% of all others.", "At Ni1, Ni2, Ni3, Sn1 and Sn2, a coarser mesh of k-points may change the gradient by up to a quarter, or by 0.04 × 10²¹ V/m² where it is small."]}, "run_times": {"this_property": ["Our DFT code, r²SCAN single point with electric field gradients (7 atoms, 4,000 k-points): 31 s on 16 vCPUs (AMD EPYC).", "Our DFT code, r²SCAN single point with electric field gradients (7 atoms, 2,048 k-points): 60 s on 4 vCPUs (AMD EPYC).", "Together these used 12 vCPU-minutes."]}}